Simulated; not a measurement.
{"formula": "C11H15NO2", "space_group": "P2_1", "property": "band gap", "method": {"name": "HSE06, without phonons or spin–orbit coupling, but for the values that name the coupling", "program": "dft", "known_error": "In our tests on crystals of molecules or rare-gas atoms, HSE06's gap was 2 to 4.6 eV narrower than our G₀W₀'s and 3.8 narrower than one measured band gap, though 0.3 above one edge of absorption."}, "notes": ["Coordinates of k are in the reciprocal axes of the conventional cell."], "structure": {"cell": {"a": 5.877, "b": 8.014, "c": 10.04, "beta": 97.16}, "sites": [["C", "2a", 0.031, -0.0071, 0.4388], ["C", "2a", 0.0574, 0.8484, 0.7912], ["C", "2a", 0.1151, 0.1326, 0.3553], ["C", "2a", 0.2155, 0.4566, 0.6285], ["C", "2a", 0.2194, 0.0922, 0.9249], ["C", "2a", 0.2394, 0.9803, 0.8199], ["C", "2a", 0.2576, 0.5906, 0.7379], ["C", "2a", 0.378, 0.2194, 0.9545], ["C", "2a", 0.4206, 0, 0.7444], ["C", "2a", 0.4213, 0.6287, 0.2273], ["C", "2a", 0.4409, 0.7376, 0.1218], ["H", "2a", 0.0169, 0.0383, 0.5406], ["H", "2a", 0.0318, 0.7858, 0.8863], ["H", "2a", 0.1049, 0.4105, 0.2438], ["H", "2a", 0.0765, 0.0785, 0.9831], ["H", "2a", 0.1888, 0.0773, 0.2692], ["H", "2a", 0.1689, 0.7986, 0.5314], ["H", "2a", 0.2226, 0.3313, 0.6722], ["H", "2a", 0.2425, 0.2141, 0.4106], ["H", "2a", 0.2161, 0.5416, 0.8347], ["H", "2a", 0.2868, 0.6464, 0.2906], ["H", "2a", 0.3188, 0.8384, 0.1003], ["H", "2a", 0.361, 0.3054, 0.0362], ["H", "2a", 0.4343, 0.6351, 0.7523], ["H", "2a", 0.4393, 0.9167, 0.6617], ["H", "2a", 0.5153, 0.4216, 0.56], ["O", "2a", 0.1816, 0.8546, 0.4441], ["O", "2a", 0.3658, 0.4707, 0.5289], ["N", "2a", 0.0958, 0.7244, 0.6905]], "relaxed_in": "r²SCAN+rVV10", "starting_structure": "a measured one from the Crystallography Open Database"}, "values": {"band_gap_eV": 5.31, "gap_type": "indirect", "valence_top_at": "Γ", "conduction_bottom_at": "zone-boundary point k = (0.5, 0, 0)", "least_direct_gap_eV": 5.35, "least_direct_gap_at": "zone-boundary point k = (0.5, 0, −0.5)", "band_gap_with_spin_orbit_eV": 5.31}, "ground_state": {"method": "r²SCAN+rVV10", "program": "dft", "energy_above_hull_meV_per_atom": 166, "band_gap_eV": 4.29, "magnetic_order": "none"}, "notes_on_the_results": {"notes": ["Spin–orbit coupling doesn't change the gap in r²SCAN on this structure, and so is taken not to change HSE06's.", "The remaining notes are on the crystal's structure and ground state.", "Its volume ends 7% smaller than in the measured structure from which it began. The calculation leaves out thermal and zero-point expansion."]}, "run_times": {"this_property": ["HSE06 single point with band energies (58 atoms, 18 k-points, bands at 6 k-points): 51 s on 16 vCPUs (Intel Xeon).", "r²SCAN single point, 2 runs (58 atoms): 16 s (24 k-points) and 28 s (90 k-points) on 16 vCPUs (Intel Xeon).", "r²SCAN single point with band energies, 3 runs (58 atoms, 24 k-points): from 25 s (bands at 36 k-points) to 44 s (bands at 55 k-points) on 16 vCPUs (Intel Xeon), summing to 94 s.", "r²SCAN+SOC single point with band energies (58 atoms, 24 k-points, with a search for the band edges over many further k-points): 3.2 min on 16 vCPUs (Intel Xeon).", "Together these used 1.7 vCPU-hours.", "Of these, the runs added for a study of the band edges with spin–orbit coupling (methods run: r²SCAN, r²SCAN+SOC) used 88 vCPU-minutes.", "A calculation may also rest on runs that weren't added for it."]}}